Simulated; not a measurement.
{"formula": "Ru2HfAl", "space_group": "Fm-3m", "property": "plasma frequency and Fermi velocity", "method": {"name": "r²SCAN", "program": "The DFT code and BoltzTraP2 26.3.1", "known_error": "In our tests on 28 metals, its plasma frequencies missed the measured ones by 13% in the median and were mostly too high, most of all in the magnets Fe and FeSn, at 1.7 and 2.6 times the measured."}, "notes": ["BoltzTraP2 interpolated the bands from 120 irreducible k-points. The sums over the Fermi surface are at 300 K, without spin–orbit coupling. The plasma frequency is Drude's, unscreened. All electrons are taken to have one mean free path λ, which isn't calculated. Correlations that make electrons heavier are left out."], "structure": {"cell": {"a": 6.23}, "sites": [["Ru", "8c", 0.25, 0.25, 0.25], ["Hf", "4a", 0, 0, 0], ["Al", "4b", 0.5, 0.5, 0.5]], "relaxed_in": "r²SCAN", "starting_structure": "a calculated one from the Materials Project"}, "values": {"plasma_frequency_eV": 4.77, "rms_fermi_velocity_1e5_m_per_s": 3.87, "resistivity_times_mean_free_path_1e-16_ohm_m2": 8.83}, "ground_state": {"method": "r²SCAN", "program": "dft", "energy_above_hull_meV_per_atom": 13, "magnetic_order": "none"}, "notes_on_the_results": {"notes": ["On their own k-mesh, these sums have 0.88 states per eV and atom at the Fermi level."]}, "run_times": {"this_property": ["r²SCAN single point with band energies, 3 runs (4 atoms, 9×9×9 k-mesh): from 7 s (bands at 56 k-points) to 12 s (bands at 320 k-points) on 4 vCPUs (AMD EPYC), summing to 28 s.", "BoltzTraP2, band interpolation and Boltzmann transport, 2 runs (4 atoms, 3 bands): 6 s (120 irreducible k-points) and 7 s (56 irreducible k-points) on 4 vCPUs (AMD EPYC).", "Together these used 2.7 vCPU-minutes."]}}